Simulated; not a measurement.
{"formula": "CsTlTe", "space_group": "C2/m", "property": "band gap", "method": {"name": "HSE06, without phonons or spin–orbit coupling, but for the values that name the coupling", "program": "dft", "known_error": "In our tests on 56 compounds of Tl, Pb or Bi, HSE06 without spin–orbit coupling missed the measured gap by 0.5 eV on average, and was usually too wide."}, "notes": ["HSE06's band edges were sought on its k-mesh, at points where the ground state's bands lie at or near their edges, and where its own levels pointed to a narrower gap. So a place that symmetry doesn't fix is usually taken from those bands, and is only rough.", "The change that spin–orbit coupling makes to the gap is from HSE06 made self-consistent with it.", "In our tests on 16 gaps under 4 eV, HSE06 with the coupling was 0.2 eV narrower than measured on average, and it can be 1 eV narrower in an ionic crystal.", "Coordinates of k are in the reciprocal axes of the conventional cell."], "values": {"band_gap_eV": 1.72, "gap_type": "indirect", "valence_top_at": "near k = (0.25, 0.25, −0.25)", "conduction_bottom_at": "near k = (0.87, 0, 0.2)", "least_direct_gap_eV": 1.92, "least_direct_gap_at": "near k = (1.12, 0, −0.33)", "band_gap_with_spin_orbit_eV": 1.55, "least_direct_gap_with_spin_orbit_eV": 1.76}, "structure": {"cell": {"a": 13.519, "b": 5.003, "c": 8.561, "beta": 106.78}, "sites": [["Cs", "4i", 0.1056, 0, 0.2939], ["Tl", "4i", 0.3786, 0, 0.0756], ["Te", "4i", 0.1924, 0, 0.7534]], "relaxed_in": "r²SCAN+rVV10", "starting_structure": "a calculated one, made by putting other elements into a structure from the Materials Project or the Crystallography Open Database and relaxing it with the learned potential PET-OMat"}, "ground_state": {"method": "r²SCAN+rVV10", "program": "dft", "energy_above_hull_meV_per_atom": 52, "band_gap_eV": 1.48, "band_gap_with_spin_orbit_eV": 1.31, "magnetic_order": "none"}, "notes_on_the_results": {"notes": ["The remaining notes are on the crystal's structure and ground state.", "The crystal lies 52 meV per atom above another structure of this formula, one from our own calculations in space group C2/m too but 13% smaller in volume."]}, "run_times": {"this_property": ["HSE06 single point with band energies, 2 runs (6 atoms): 10 s (16 k-points, bands at 4 k-points) and 21 s (72 k-points, bands at 6 k-points) on 16 vCPUs (AMD EPYC).", "HSE06+SOC single point with band energies (6 atoms, 16 k-points, bands at 4 k-points): 49 s on 16 vCPUs (AMD EPYC).", "Together these used 21 vCPU-minutes."]}}